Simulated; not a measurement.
{"formula": "MgNb2O4", "space_group": "Pbcm", "property": "Seebeck coefficient against doping and temperature", "of": {"carriers": "electrons"}, "method": {"name": "Boltzmann equation at a constant relaxation time, on HSE06's bands with spin–orbit coupling, as our own script fitted them to its levels and r²SCAN's", "program": "The DFT code and BoltzTraP2 26.3.1", "known_error": "In our only tests with gaps over 1 eV in r²SCAN, on three oxides and TiCoSb, whose gaps reach 2.2 eV, it fell short of all 14 measured coefficients, typically by a third. Our checks add no k-points between the lines that a note describes, so a value can occasionally be off by several times what they show, above all where many bands cross near an edge, as in a supercell."}, "notes": ["Each mass is that of one parabolic band with as many electrons and the same conductivity or Seebeck coefficient.", "The values without an axis are for grains of all orientations side by side.", "While one sign of carrier conducts, the coefficient depends on how the relaxation time changes with energy, and not on its length. The second set of values has scattering in proportion to the density of states, which in doped crystals missed measurements by more, nearly always falling short, and sometimes had the wrong sign.", "Doping only moves the Fermi level in the static crystal's bands, which is crude at 10²¹ per cm³. Phonon drag and polarons are left out, and whether the crystal can be so doped or so heated isn't calculated.", "The remaining notes are on the crystal's structure and ground state.", "The crystal lies 37 meV per atom above another structure of this formula, one from our own calculations in space group Pnnm.", "The gap in r²SCAN is typically 20 to 30% too narrow, by our tests."], "caution": "Some of these results are doubtful; see the notes after them.", "values": {"net_doping_per_cm3": [1e+18, 1e+19, 1e+20, 1e+21], "seebeck_coefficient_microvolt_per_K": {"300 K": [-621, -424, -239, -85], "600 K": [-718, -520, -324, -139], "900 K": [-764, -565, -368, -176]}, "seebeck_coefficient_with_scattering_by_density_of_states_microvolt_per_K": {"300 K": [-521, -325, -148, -60], "600 K": [-648, -450, -259, -105], "900 K": [-711, -513, -318, -140]}, "seebeck_coefficient_by_axis_microvolt_per_K": {"a": {"300 K": [-606, -410, -226, -80], "600 K": [-709, -511, -315, -135], "900 K": [-763, -565, -368, -182]}, "b": {"300 K": [-628, -431, -246, -89], "600 K": [-721, -523, -326, -137], "900 K": [-758, -560, -361, -165]}, "c": {"300 K": [-624, -427, -241, -84], "600 K": [-722, -523, -327, -145], "900 K": [-774, -575, -378, -190]}}, "conductivity_over_relaxation_time_1e18_per_ohm_m_s": {"300 K": [0.026, 0.26, 2.5, 21], "600 K": [0.022, 0.22, 2.2, 19], "900 K": [0.019, 0.19, 1.9, 18]}, "conductivity_over_relaxation_time_by_axis_1e18_per_ohm_m_s": {"a": {"300 K": [0.022, 0.22, 2.1, 16], "600 K": [0.017, 0.17, 1.7, 14], "900 K": [0.014, 0.14, 1.4, 13]}, "b": {"300 K": [0.035, 0.34, 3.4, 31], "600 K": [0.031, 0.31, 3.0, 28], "900 K": [0.027, 0.27, 2.7, 24]}, "c": {"300 K": [0.021, 0.21, 2.1, 18], "600 K": [0.018, 0.18, 1.8, 16], "900 K": [0.016, 0.16, 1.6, 15]}}, "undoped_seebeck_coefficient_microvolt_per_K": {"900 K": 319}, "undoped_seebeck_coefficient_with_scattering_by_density_of_states_microvolt_per_K": {"900 K": 1029}, "undoped_seebeck_coefficient_by_axis_microvolt_per_K": {"a": {"900 K": 537}, "b": {"900 K": null}, "c": {"900 K": 468}}, "undoped_conductivity_over_relaxation_time_1e18_per_ohm_m_s": {"900 K": 3e-05}, "undoped_conductivity_over_relaxation_time_by_axis_1e18_per_ohm_m_s": {"a": {"900 K": 3e-05}, "b": {"900 K": 3e-05}, "c": {"900 K": 3.1e-05}}, "undoped_carriers_of_each_sign_per_cm3": {"900 K": 540000000000000.0}, "fermi_level_above_the_conduction_band_bottom_eV": {"300 K": [-0.11, -0.05, 0.02, 0.12], "600 K": [-0.3, -0.18, -0.05, 0.1], "900 K": [-0.5, -0.32, -0.14, 0.07]}, "conductivity_mass_in_electron_masses": {"300 K": [1.1, 1.1, 1.1, 1.3], "600 K": [1.3, 1.3, 1.3, 1.5], "900 K": [1.5, 1.5, 1.5, 1.6]}, "seebeck_mass_in_electron_masses": {"300 K": [2.7, 2.7, 2.9, 3.0], "600 K": [2.9, 2.9, 2.9, 2.7], "900 K": [2.7, 2.7, 2.7, 2.6]}, "highest_power_factor_over_relaxation_time_1e10_W_per_m_K2_s": {"300 K": 19, "600 K": 39, "900 K": 54}, "doping_at_that_power_factor_per_cm3": {"300 K": 4e+20, "600 K": 7e+20, "900 K": 1e+21}, "seebeck_coefficient_at_that_power_factor_microvolt_per_K": {"300 K": -141, "600 K": -168, "900 K": -176}, "gap_of_these_bands_eV": 2.01}, "structure": {"cell": {"a": 4.997, "b": 11.007, "c": 5.773}, "sites": [["Mg", "4d", 0.1876, 0.0034, 0.25], ["Nb", "4c", 0.344, 0.25, 0], ["Nb", "4d", 0.1603, 0.7443, 0.25], ["O", "4d", 0.477, 0.866, 0.25], ["O", "4d", 0.4948, 0.1298, 0.25], ["O", "8e", 0.0082, 0.1267, 0.5032]], "relaxed_in": "r²SCAN", "starting_structure": "a guess, made by putting other elements into another crystal's structure, and relaxing or resizing it with learned potentials"}, "ground_state": {"method": "r²SCAN", "program": "dft", "energy_above_hull_meV_per_atom": 37, "magnetic_order": "none"}, "notes_on_the_results": {"notes": ["The bands are r²SCAN's, corrected by a fit to HSE06's own levels at 38 k-points. Near the edges the fit misses a point that is left out of it by about 3 meV, on average.", "The bands have a gap of 2.01 eV, against a gap of 1.48 eV in r²SCAN with spin–orbit coupling.", "Within 0.3 eV of their bottom, the conduction bands have minima at a point near k = (0, 0, 0.38) (2 valleys) and at a point near k = (0.26, 0, 0.19) (4 valleys, 0.05 eV higher). Here k is in the reciprocal axes of the conventional cell. Valleys with a barrier of under 15 meV between them count as one. Where two bands cross, the interpolation can make the crossing look like a valley.", "The sums count the calculated bands' states within 1.2 eV of the band edges, with BoltzTraP2's limit on the Fermi function's argument (fd._FD_XMAX) set to 60. For the second set, our script finds the mean squared velocity at each energy in bins of 0.005 meV, on up to eight randomly shifted k-meshes.", "BoltzTraP2 interpolated the bands from 891 k-points that symmetry leaves distinct, and misses further points near the edges by about 1 meV. The crystal's lattice planes lie up to 11.0 Å apart, so each k-point near a band edge was put on a line of 16 across the zone, at right angles to those planes. As a check, the sums were repeated with lines of half as many, and with a Fourier series that is smoother from one line to the next, each time with other random shifts. That changes the given tables of Seebeck coefficients and conductivities by 2% or less, with a coefficient's size taken as at least 86 μV/K and at most 500. Any that it changes by over 5%, or doesn't give, is null, as is an axis's coefficient wherever its conductivity is. So is any mass or power factor that rests on one, or itself changes by over 10%, or whose best doping isn't settled.", "The undoped values hang on the gap, and the coefficient above all on the assumption that electrons and holes have the same relaxation time. At 900 K they hold only for a perfect crystal, since a real one's defects can outnumber so few carriers. At 300 and 600 K so few carriers cross the gap that they aren't given.", "The highest power factor is sought among the dopings of 10¹⁷ to 10²¹ per cm³ that give the coefficient the carriers' own sign, and leave the Fermi level within 0.5 eV of the gap. At 900 K it is still rising at one of those limits."]}, "run_times": {"this_property": ["r²SCAN+SOC single point with band energies, 8 runs (28 atoms, 36 k-points): from 24 s (bands at 8 k-points) to 1.7 min (bands at 53 k-points) on 16 vCPUs (Intel Xeon), summing to 6.5 min.", "Gaussian-process model of a hybrid's correction to the bands, 3 runs: 1 to 2 s each on 4 vCPUs (AMD EPYC), summing to 4 s.", "HSE06+SOC single point with band energies, 5 runs (28 atoms, 18 k-points, bands at 6 k-points, light settings): 96 s to 3.1 min each on 32 vCPUs (Intel Xeon), summing to 12 min.", "r²SCAN+SOC single point with band energies, 12 runs (28 atoms, 36 k-points): from 46 s to 3.3 min (both of those: bands at 57 k-points) on 16 vCPUs (Intel Xeon), summing to 23 min.", "BoltzTraP2, band interpolation and Boltzmann transport, 3 runs (28 atoms): from 18 s (15 bands, 482 irreducible k-points) to 27 s (16 bands, 891 irreducible k-points) on 4 vCPUs (Intel Xeon), summing to 66 s.", "BoltzTraP2, band interpolation and search for valleys (28 atoms, 16 bands, 212 irreducible k-points): 4 s on 4 vCPUs (Intel Xeon).", "Together these used 15 vCPU-hours."]}}